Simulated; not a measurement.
{"formula": "Ba2ZnSb2", "space_group": "Ibam", "property": "dielectric response", "method": {"name": "r²SCAN perturbation theory for the field, and r²SCAN+rVV10 finite displacements for the vibrations, at 0 K", "program": "dft", "known_error": "In our tests against measurements, in r²SCAN, electronic permittivities of main-group and closed-shell compounds were typically 4% too high (65 crystals), and static ones under 20 were 4% off (85, mostly measured at room temperature)."}, "notes": ["In our tests on crystals that have gaps under 1.5 eV and no Pb or Bi, the electronic permittivity was up to 40% off.", "The indices and the reflectance, at normal incidence, hold well below the gap and above the vibrations, and the polarisability is by Clausius and Mossotti's relation. A single permittivity is a mean over directions, and the single index and the reflectance follow from the mean electronic permittivity. The principal indices are listed lowest first, and the birefringence is their spread.", "Tensors have x along a and y in the plane of a and b, and a Born tensor is that of the atom at its site's listed position, with a row for each direction of the field.", "The listed frequencies are harmonic, at Γ and transverse, with each degenerate set given once. Stability away from Γ wasn't calculated.", "The values leave out spin–orbit coupling.", "The remaining notes are on the crystal's structure and ground state.", "Without spin–orbit coupling, a narrow gap in r²SCAN+rVV10 of a compound of Sb, Te, Hg or Tl can be too wide as well as too narrow.", "With spin–orbit coupling a gap in r²SCAN+rVV10 is usually too narrow, so it needn't be nearer the real one than the gap without."], "structure": {"cell": {"a": 7.197, "b": 14.161, "c": 6.967}, "sites": [["Ba", "8j", 0.2038, 0.3632, 0], ["Zn", "4a", 0, 0, 0.25], ["Sb", "8j", 0.2054, 0.1104, 0]], "relaxed_in": "r²SCAN+rVV10", "starting_structure": "a measured one from the Crystallography Open Database"}, "values": {"static_permittivity": 18.6, "electronic_permittivity": 10.2, "ionic_permittivity": 8.46, "refractive_index": 3.19, "principal_refractive_indices": [3.048, 3.092, 3.407], "birefringence": 0.359, "reflectance_below_the_gap": 0.273, "electronic_polarisability_Å3_per_formula_unit": 31.9, "static_permittivity_tensor": [[17.4, 0, 0], [0, 15.5, 0], [0, 0, 22.9]], "electronic_permittivity_tensor": [[9.29, 0, 0], [0, 9.56, 0], [0, 0, 11.6]], "born_charges_e": [{"site": "Ba", "mean": 2.59, "tensor": [[2.6, 0.64, 0], [0.13, 2.47, 0], [0, 0, 2.7]]}, {"site": "Zn", "mean": 1.65, "tensor": [[1.27, 0, 0], [0, 1.15, 0], [0, 0, 2.54]]}, {"site": "Sb", "mean": -3.42, "tensor": [[-3.23, -0.53, 0], [-0.56, -3.05, 0], [0, 0, -3.97]]}], "infrared_active_frequencies_cm-1": [67, 68, 89, 91, 92, 106, 109, 138, 153, 157], "permittivity_that_each_adds": [0.28, 0.02, 2.57, 1.41, 0.07, 1.12, 1.38, 1.19, 0.17, 0.27], "other_optical_frequencies_cm-1": [58, 62, 64, 73, 73, 79, 85, 86, 88, 90, 101, 102, 117, 130, 139, 141, 171], "highest_polar_longitudinal_frequency_cm-1": 166}, "ground_state": {"method": "r²SCAN+rVV10", "program": "dft", "energy_above_hull_meV_per_atom": 0, "magnetic_order": "none"}, "notes_on_the_results": {"notes": ["Of the 8.46 that the ions add to the mean permittivity, 2.57 comes from the vibration at 89 cm⁻¹ (kinetic energy 53% Ba and 39% Sb), 1.41 from that at 91 cm⁻¹ (77% Sb and 21% Ba) and 1.38 from that at 109 cm⁻¹ (61% Ba and 38% Sb). The lowest vibration that adds 0.1 or more is at 67 cm⁻¹ (69% Ba and 29% Sb), and adds 0.28. The polar vibrations' mean frequency, weighted by what each adds and taken over inverse squares, is 99 cm⁻¹.", "The lowest optical vibration's kinetic energy is 52% Sb and 48% Ba, and the highest one's 70% Zn and 22% Sb.", "The structure's symmetry forbids piezoelectricity."]}, "run_times": {"this_property": ["r²SCAN+rVV10 finite-difference Γ-point phonons with their ground state (10 atoms, 128 k-points): 5.4 min on 16 vCPUs (Intel Xeon).", "r²SCAN DFPT permittivity and Born charges with their ground state (10 atoms, 128 k-points, 320-point k-mesh for the field's response in a reduced basis): 5.8 min on 16 vCPUs (AMD EPYC).", "r²SCAN DFPT permittivity and Born charges with their ground state (10 atoms, 432 k-points, 1,008-point k-mesh for the field's response in a reduced basis): 9.7 min on 32 vCPUs (AMD EPYC).", "Together these used 8.2 vCPU-hours."]}}